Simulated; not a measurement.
{"formula": "V2C", "space_group": "P-3m1", "property": "dilute substitutional solute", "of": {"solute": "Zn"}, "method": {"name": "r²SCAN supercell, relaxed in a fixed cell and corrected for its strain", "program": "dft", "known_error": "In pure non-magnetic metals, plain r²SCAN missed 22 measured heats of solution by 0.13 eV on average and up to 0.5, 32 changes of volume by 0.6 Å³ and up to 3.8, with transition metals' the worst, and 18 bindings with a vacancy by 0.07 eV and up to 0.2, and all three heats at saturation were 0.3 to 0.7 eV too high; no compound was checked."}, "notes": ["One atom of Zn took the place of one of V or C in a supercell of 72 atoms that repeats every 10.0 Å, and the atoms were relaxed in the fixed cell. Each of two unlike sites was calculated.", "The remaining notes are on the crystal's structure and ground state.", "A real form can lie above another if it is made at high pressure or temperature. DFT can also misrank two forms, as r²SCAN puts rutile above anatase, and hcp Co above bcc."], "caution": "The crystal's structure or ground state is in some doubt; see the notes after the results.", "values": {"replaces": "V", "heat_of_solution_from_its_element_eV": 2.22, "chemical_potential_of_the_replaced_atom_for_that_heat_from_its_element_eV": -0.28, "heat_of_solution_at_saturation_eV": 2.27, "change_of_volume_Å3_per_solute_atom": 1.7}, "structure": {"cell": {"a": 2.877, "c": 4.502}, "sites": [["V", "2d", "1/3", "2/3", 0.2543], ["C", "1a", 0, 0, 0]], "relaxed_in": "r²SCAN", "starting_structure": "a calculated one from the Materials Project"}, "ground_state": {"method": "r²SCAN", "program": "dft", "energy_above_hull_meV_per_atom": 12, "magnetic_order": "none"}, "notes_on_the_results": {"notes": ["Its heat of solution on V is 2.22 eV, counted from hcp Zn (space group P6_3/mmc). That is for the growth of the host that favours the solute most, with a chemical potential, counted from the element at 0 K, of −0.28 eV for V, in equilibrium with solid V₆C₅ from the Materials Project. The heat would be 3.99 eV on C, in the growth that favours each. So those differences needn't be site preferences. The Zn prefers the site of V to that of C by 2.33 eV where the host is grown poorest in V, and the site of V to that of C by 1.48 eV where it is poorest in C. At saturation the heat on V is 2.27 eV, with chemical potentials, counted from the elements at 0 K, of −0.05 eV for Zn and −0.28 eV for V, in equilibrium with solid V₆C₅ from the Materials Project and solid VZn₃ from the Materials Project. The higher the heat at saturation, the less dissolves.", "With the Zn on V, relaxing moves the nearest atoms: 3 C by 0.08 Å outwards. The Zn ends 0.16 Å off the site, and as nearest neighbours has 3 C at 2.19 Å. By the cell's stress and the host's bulk modulus, each atom of Zn would swell the crystal by 1.7 Å³, or 16% of a mean atom's volume. This state has no moments, and no run started with one on the solute.", "On C the Zn would change the volume by +9.2 Å³, and has 6 V at 2.31 Å.", "No site between the atoms was calculated. Each cell was relaxed again after the Zn had been pushed 0.3 Å off its place, so that no symmetry could hold it. That gained no more than 0.02 eV. A lower form may still have been missed. Zero-point motion and the entropy of vibrations are left out.", "The remaining notes are on the crystal's structure and ground state.", "The crystal lies 12 meV per atom above another structure of this formula, one built by analogy with a form of Nb₂C, in space group Pnma."]}, "run_times": {"this_property": ["Choice of a supercell: 6 s on 16 vCPUs (AMD EPYC).", "r²SCAN single point (3 atoms, 5,184 k-points): 12 s on 4 vCPUs (AMD EPYC).", "r²SCAN single point, 2 runs (3 atoms, 5,184 k-points): 14 to 15 s each on 4 vCPUs (AMD EPYC).", "r²SCAN single point, 4 runs (72 atoms): from 34 s (25 k-points, spin-polarised) to 1.8 min (6×6×6 k-mesh) on 16 vCPUs (AMD EPYC), summing to 4.2 min.", "r²SCAN relaxation in a fixed cell, 6 runs (72 atoms, 25 k-points): from 18 s (4 steps) to 97 s (6 steps) on 16 vCPUs (AMD EPYC), summing to 5.4 min.", "Together these used 2.6 vCPU-hours.", "Its runs, timed or not, include those on the perfect crystal, but not any shared ones behind its elements' energies and its competing phases."]}}